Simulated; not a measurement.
{"formula": "ScRhCu2", "space_group": "I4/mmm", "property": "orbital make-up of the electronic states", "method": {"name": "r²SCAN, with Löwdin's projections of the states", "program": "our DFT code", "known_error": "In our tests on 61 crystals, our DFT code and VASP agreed within 0.05 eV on a centre and 1 point on a share nine times in ten, but another choice of orbitals often changes a share by 10 to 60% of itself, and typically moves a centre by 0.1 eV, or by 0.3 for an early metal's d and 0.7 for a metal's p."}, "notes": ["Our DFT code projects the states on free atoms' orbitals, made orthogonal by Löwdin's method, and our own script averages over energy, so counts and shares are approximate.", "A shell's centre is the mean energy of the middle 80% of its filled states, over all its element's atoms, and its marks are the means around their 10% and 90% points. Its count includes its share of the bonds, so a formally empty shell has one too.", "Energies are from the Fermi level, and states are counted down to −12 eV, or −17 for Sc 3d. A shell may have gaps between its marks, so its centre is a mean and needn't be a level. Weight in a distant band can pull a mark far out, and the centre too.", "Densities of states are of both spins, and are converged to about 5%, except beside narrow peaks and in dips. Those at the Fermi level are averaged over about 0.1 eV, so beside a steep edge they take in its tail.", "The rest of the states lies in shells that aren't named, such as most elements' outer s, or in no orbital, as between the atoms. Most metals' empty p shells aren't projected on, so their neighbours' counts and shares take in part of that weight.", "The d shell of Sc is wide enough to take in part of the neighbours' states, so its weight in the filled states and at the Fermi level can be too high."], "structure": {"cell": {"a": 3.675, "c": 8.246}, "sites": [["Sc", "2a", 0, 0, 0], ["Rh", "2b", 0, 0, 0.5], ["Cu", "4d", 0, 0.5, 0.25]], "relaxed_in": "r²SCAN", "starting_structure": "a calculated one from the Alexandria database"}, "values": {"filled_shells": {"Sc 3d": {"electrons_per_atom": 2.0, "centre_eV": -2.49, "lower_mark_eV": -4.6, "upper_mark_eV": -0.4}, "Rh 4d": {"electrons_per_atom": 8.6, "centre_eV": -2.33, "lower_mark_eV": -4.2, "upper_mark_eV": -0.8}, "Cu 3d": {"electrons_per_atom": 9.7, "centre_eV": -2.79, "lower_mark_eV": -3.9, "upper_mark_eV": -1.6}}, "states_at_the_fermi_level_per_eV_per_atom": 0.27, "mean_states_per_eV_per_atom_in_ranges_from_the_fermi_level": {"−1.5 to 0 eV": 0.97, "−0.3 to 0 eV": 0.36, "0 to 0.3 eV": 0.23, "0 to 1.5 eV": 0.28}, "shares_at_the_fermi_level_percent": {"Sc 3d": 36, "Rh 4d": 19, "Cu 3d": 8, "the rest": 37}, "states_at_the_fermi_level_per_eV_per_atom_of_its_element": {"Sc 3d": 0.39, "Rh 4d": 0.21, "Cu 3d": 0.041}}, "ground_state": {"method": "r²SCAN", "program": "our DFT code", "energy_above_hull_meV_per_atom": 69, "magnetic_order": "none"}, "notes_on_the_results": {"notes": ["Within 1.5 eV of the Fermi level the density of states, per eV and atom and averaged over about 0.1 eV, is highest (1.71) at −1.30 eV. Within 1.5 eV of the Fermi level it is lowest (0.22) at +0.20 eV."]}, "run_times": {"this_property": ["Our DFT code, r²SCAN single point with density of states (4 atoms, 11×11×11 k-mesh, 20×20×20 k-mesh for the density of states): 37 s on 4 vCPUs (Intel Xeon)."]}}